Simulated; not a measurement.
{"formula": "La2O2(CN2)", "space_group": "P6_3/mmc", "property": "refractive index and optical absorption", "method": {"name": "r²SCAN by independent particles, moved to HSE06's gap, without excitons, local fields, phonons or spin–orbit coupling", "program": "dft", "known_error": "In our tests on 54 crystals with direct gaps over 1.2 eV, it missed the refractive index measured below the gap by 3% on average, while Abbe numbers were about a quarter too high, and absorption near the edge was often only half the measured."}, "notes": ["Local fields, which are strong in a molecule or a molecular ion, would lower the index most along its bonds, and can halve the birefringence, though they hardly changed a carbonate's. r²SCAN misplaces the f levels of La, so the transitions from or to them are unreliable.", "Coordinates of k are in the reciprocal axes of the conventional cell.", "The remaining notes are on the crystal's structure and ground state.", "The gap in r²SCAN is typically 20 to 30% too narrow, by our tests."], "values": {"refractive_index_at_long_wavelengths": 1.96, "electronic_permittivity": 3.85, "refractive_index_at_589_nm": 2.0, "refractive_index_at_589_nm_by_polarisation": {"across c": 1.89, "along c": 2.22}, "birefringence_at_long_wavelengths": 0.298, "birefringence_at_589_nm": 0.328, "abbe_number": 33, "onset_of_direct_absorption_at_1_per_μm_eV": 5.26, "onset_above_band_gap_eV": 0.22, "onset_of_direct_absorption_at_10_per_μm_eV": 5.47, "direct_absorption_at_589_nm_per_μm": 0, "efficiency_of_an_ideal_solar_cell_0.5_μm_thick_by_direct_absorption_percent": 0.0}, "structure": {"cell": {"a": 3.997, "c": 16.827}, "sites": [["La", "4f", "1/3", "2/3", 0.0913], ["C", "2b", 0, 0, 0.25], ["O", "4f", "1/3", "2/3", 0.5517], ["N", "4e", 0, 0, 0.177]], "relaxed_in": "r²SCAN", "starting_structure": "a guess, made by putting other elements into another crystal's structure, and relaxing or resizing it with learned potentials"}, "ground_state": {"method": "r²SCAN", "program": "dft", "energy_above_hull_meV_per_atom": 0, "magnetic_order": "none"}, "notes_on_the_results": {"notes": ["Every transition is moved up by 0.96 eV, which makes the least direct gap 5.06 eV, as in HSE06. The band gap in HSE06 is 5.04 eV, and without phonons nothing is absorbed between the two.", "The transition across r²SCAN's least direct gap, at a point near k = (0.32, 0.32, 0), is forbidden or nearly so: its Kane energy 2|p|²/m is under 0.01 eV. The first transition at that point whose mean Kane energy is 1 eV or more lies 0.90 eV higher.", "Some polarisation reaches 1 per μm at 5.23 eV, and at 5.41 eV all of them do, a spread of 0.18 eV. By axis, it is first reached at 5.41 eV across c and 5.23 eV along c.", "Up to 12 eV, the mean ε₂, smoothed by 0.1 eV, has 5 peaks, of which the lowest in energy and the most prominent are 5.3 at 6.6 eV, 5.0 at 7.5 eV, 4.7 at 8.5 eV and 6.6 at 10.8 eV.", "The onsets share the error of HSE06's gap. In our tests on crystals other than halides to which it gave 4 to 6 eV, HSE06 missed 14 measured band gaps by 0.4 eV on average, nearly always too narrow, and 28 edges of absorption by as much, either way."]}, "run_times": {"this_property": ["HSE06 single point with band energies (14 atoms, 50 k-points, bands at 8 k-points): 20 s on 16 vCPUs (AMD EPYC).", "r²SCAN single point with independent-particle optics (14 atoms, 98 k-points, 144 bands, k·p interpolation between the k-points): 57 s on 4 vCPUs (AMD EPYC).", "r²SCAN single point with independent-particle optics (14 atoms, 98 k-points, 1 k-point for the optics, 75 empty bands): 15 s on 4 vCPUs (AMD EPYC).", "Together these used 10 vCPU-minutes."]}}